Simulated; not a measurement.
{"formula": "VNi2Ir8", "space_group": "C2/m", "property": "magnetic ground state among collinear orders", "method": {"name": "r²SCAN", "program": "dft", "known_error": "On metals of V to Ni other than oxides and halides in our tests, it told rightly whether a magnet has a net moment or is an antiferromagnet in 82 of 96, made strong magnets' net moments 14% too large on average, and gave moments to 13 of 22 that have no magnetic order. Its competing phases and elements may have used any of our builds. Put on one zero, their energies agreed within 0.13 meV per atom in nine of ten, but about one magnetic run in fifty ended in another state."}, "notes": ["The values leave out spin–orbit coupling."], "values": {"magnetic_order": "none", "kind_of_order_is_decided_in_this_method": true, "net_moment_μB_per_formula_unit": 0.0}, "structure": {"cell": {"a": 13.584, "b": 3.783, "c": 6, "beta": 105.79}, "sites": [["V", "2a", 0, 0, 0], ["Ni", "4i", 0.2735, 0, 0.3677], ["Ir", "4i", 0.0939, 0, 0.4538], ["Ir", "4i", 0.1817, 0, 0.9092], ["Ir", "4i", 0.3646, 0, 0.8202], ["Ir", "4i", 0.4567, 0, 0.2684]], "relaxed_in": "r²SCAN", "starting_structure": "a calculated one from the Alexandria database"}, "ground_state": {"method": "r²SCAN", "program": "dft", "energy_above_hull_meV_per_atom": 48}, "notes_on_the_results": {"notes": ["Weak moments appear on a coarse mesh of k-points, but not on the finest."]}}